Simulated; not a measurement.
{"formula": "MgFeGa4", "space_group": "Pmma", "property": "electric field gradients and quadrupole couplings", "method": {"name": "r²SCAN", "program": "dft", "known_error": "In our tests on 74 crystals, none a known magnet or with a U, 83 quadrupole couplings lay typically 10% from the measured ones, but small ones can be far off, and in four salts with nearly degenerate d orbitals Fe's Mössbauer splittings were mostly 1.6 to 3 times too large."}, "notes": ["The gradients are for atoms at rest. Vzz is the tensor's principal value of largest size. A coupling is the size of eQVzz/h, for the isotope's tabulated quadrupole moment Q (Stone, IAEA, INDC(NDS)-0833, 2021). A site's number counts its element's sites in the structure's order.", "The gradients are those of the magnetic state, whose order, uneven filling of the orbitals or slight distortion can give a site a gradient or an asymmetry that the structure's symmetry forbids. Where it makes a site's atoms differ, the largest is given. An NQR line leaves out the hyperfine field of that order, which would split it.", "The remaining notes are on the crystal's structure and ground state.", "r²SCAN puts the magnetic metals Cr, Fe and Co too low in energy beside many of their compounds, so one that has been made can seem unstable, most of all where that element is among its competing phases.", "r²SCAN can give a metal moments that are too large, or that the real one lacks, and can choose the wrong order."], "caution": "Some of these results are doubtful; see the notes after them.", "values": {"sites": {"Mg": {"Vzz_1e21_V_per_m2": -1.39, "asymmetry": 0.4, "isotope": "25Mg", "quadrupole_coupling_size_MHz": 6.71, "highest_NQR_line_MHz": 1.95}, "Fe": {"Vzz_1e21_V_per_m2": 4.15, "asymmetry": 0.46}, "Ga1": {"Vzz_1e21_V_per_m2": -15.9, "asymmetry": 0.02, "Vzz_axis": "towards a neighbouring Fe", "isotope": "69Ga", "quadrupole_coupling_size_MHz": 65.6, "highest_NQR_line_MHz": 32.8}, "Ga2": {"Vzz_1e21_V_per_m2": 3.36, "asymmetry": 0.9, "Vzz_axis": "along a", "isotope": "69Ga", "quadrupole_coupling_size_MHz": 13.9, "highest_NQR_line_MHz": 7.82}, "Ga3": {"Vzz_1e21_V_per_m2": 4.03, "asymmetry": 0.63, "Vzz_axis": "at 82° to its shortest bond (to Fe)", "isotope": "69Ga", "quadrupole_coupling_size_MHz": 16.7, "highest_NQR_line_MHz": 8.87}}}, "structure": {"cell": {"a": 8.108, "b": 3.459, "c": 6.846}, "sites": [["Mg", "2e", 0.25, 0, 0.4225], ["Fe", "2e", 0.25, 0, 0.8183], ["Ga", "2a", 0, 0, 0], ["Ga", "2f", 0.25, 0.5, 0.0864], ["Ga", "4j", 0.0565, 0.5, 0.6813]], "relaxed_in": "r²SCAN", "starting_structure": "a guess, made by putting other elements into a known structure and scaling its cell"}, "ground_state": {"method": "r²SCAN", "program": "dft", "energy_above_hull_meV_per_atom": 56, "magnetic_order": "antiferromagnetic"}, "notes_on_the_results": {"notes": ["By Löwdin's projections, Ga1's p orbital along the axis of Vzz holds 0.87 electrons, and the two across it 0.62 each on average; Ga2's p orbital along the axis of Vzz holds 0.69 electrons, and the two across it 0.82 each on average; Ga3's p orbital along the axis of Vzz holds 0.78 electrons, and the two across it 0.82 each on average. These counts move charge from anions to cations, so they compare only between sites with like neighbours, and to about 0.03 electron. In our tests such counts followed large changes of a gradient, but not always those of about 10%.", "At Mg and Fe, a coarser mesh of k-points may change the gradient by up to a quarter, or by 0.04 × 10²¹ V/m² where it is small.", "Where the asymmetry is near 1, Vzz's sign and axis say little."]}, "run_times": {"this_property": ["r²SCAN single point with electric field gradients, 2 runs (12 atoms, spin-polarised): 69 s (420 k-points) and 2.8 min (980 k-points) on 16 vCPUs (AMD EPYC).", "r²SCAN single point (12 atoms, 420 k-points, spin-polarised): 95 s on 16 vCPUs (AMD EPYC).", "Together these used 89 vCPU-minutes."]}}